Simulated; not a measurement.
{"formula": "Ca2NiIO6", "space_group": "P2_1/c", "property": "band gap", "method": {"name": "HSE06, without phonons or spin–orbit coupling", "program": "dft", "known_error": "In our tests on 44 magnetic insulators of 3d metals, HSE06 missed the measured gap, mostly an edge of absorption, by 0.7 eV on average, and was usually too wide."}, "notes": ["The least direct gap is taken within one spin.", "HSE06 can hold up moments and open a false gap in a compound that is really a metal, as many with one d electron or a mixed valence are.", "HSE06 with spin–orbit coupling isn't set up here for magnets.", "Spin–orbit coupling, which is left out, may change this gap.", "Coordinates of k are in the reciprocal axes of the conventional cell.", "The remaining notes are on the crystal's structure and ground state.", "r²SCAN+U can choose the wrong magnetic order, or give one to a crystal that really has none."], "caution": "The crystal's structure or ground state is in some doubt; see the notes after the results.", "values": {"band_gap_eV": 0.13, "gap_type": "between opposite spins", "valence_top_at": "zone-boundary point k = (0, 0.5, 0.5)", "conduction_bottom_at": "Γ", "least_direct_gap_eV": 2.26, "least_direct_gap_at": "Γ", "band_gap_with_spin_orbit_eV": null, "sizes_of_the_largest_moments_within_atomic_spheres_μB": {"Ni": 1.63}}, "structure": {"cell": {"a": 5.461, "b": 5.644, "c": 9.463, "beta": 124.67}, "sites": [["Ca", "4e", 0.233, 0.0566, 0.748], ["Ni", "2a", 0, 0, 0], ["I", "2d", 0.5, 0, 0.5], ["O", "4e", 0.1581, 0.1973, 0.4524], ["O", "4e", 0.2542, 0.7098, 0.4477], ["O", "4e", 0.3516, 0.0337, 0.2543]], "relaxed_in": "r²SCAN+U (U = 2.4 eV on Ni)", "starting_structure": "a calculated one from the Alexandria database"}, "ground_state": {"method": "r²SCAN+U", "program": "dft", "energy_above_hull_meV_per_atom": 116, "band_gap_eV": 0.0, "band_gap_with_spin_orbit_eV": 0.0, "magnetic_order": "ferromagnetic"}, "notes_on_the_results": {"notes": ["The valence top is in the minority spin, and the conduction bottom in the other.", "The remaining notes are on the crystal's structure and ground state.", "The crystal comes out as a metal with its U, which suits insulators: a U favours moments, and an order of charges or orbitals that would open a gap can be missed."]}, "run_times": {"this_property": ["HSE06 single point, 2 runs (20 atoms, 64 k-points, spin-polarised): 1.9 to 2.7 min each on 16 vCPUs (Intel Xeon).", "PBEsol+U single point, 2 runs (20 atoms, 12 k-points, spin-polarised): 10 s each on 4 vCPUs (Intel Xeon).", "PBEsol+U search for the lowest filling of the orbitals (20 atoms, 12 k-points, spin-polarised, light settings): 13 s on 4 vCPUs (Intel Xeon).", "HSE06 single point with band energies (20 atoms, 64 k-points, bands at 5 k-points, spin-polarised): 2.8 min on 16 vCPUs (Intel Xeon).", "Together these used 2.0 vCPU-hours."]}}